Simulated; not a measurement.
{"subject": "A step of wet etching: the Ge–H bond of GeH(GeH₃)₂–H, attacked in water by H₂O₂ with HCl, as an oxidant, with 3 further water molecules", "context": "The cluster is a free molecule that stands for one site of germanium, with no lattice to hold it. The etchant is met in the SC-2 clean. Clusters and etchants are crossed systematically, so this needn't be a workable etch, and one step's rate isn't a film's etch rate.", "cluster_smiles": "[GeH3][GeH:1]([GeH3])[H:2]", "etchant_smiles": "[OH:3][OH:4].Cl", "numbered_atoms": "1 is the centre, 2 leaves it, and 3 or an atom like it attacks, and parts from 4. Protons on N, O, S and halogens are free to move, so the names are of the starting forms.", "total_charge": 0, "method": {"search": "A learned potential (OrbMol-v2), with a correction for the solvent that we fitted to DFT, searched at random for the complexes, intermediates and saddles, with protons passing directly or by way of the other molecules. It kept only paths on which the named etchant breaks the named bond, though a water may bind the centre too, and which leave the cluster's other bonds whole. So an attack by another of the molecules, on another bond or on a capping group may be faster. Most of that search ran on a quicker network that we taught to copy the potential, which then refined the lowest. All structures are closed shells, so no path by way of radicals, or of the solid's own electrons and holes, was searched.", "structures_and_vibrations": "B3LYP-D4 in PySCF, in a C-PCM continuum of water with SMD's radii (but at least 2 Å for metals), then converged the lowest candidates, followed each saddle downhill to both its ends by relaxations in short steps, and gave the vibrations, by differences of its forces. Its basis is def2-SVP on H to F, and def2-TZVP on heavier atoms without the main groups' f functions, with diffuse functions on N, chalcogens and halogens. Every structure, vibration and energy here is from DFT or beyond. ", "energies": "Final energies are single points by PySCF, in the def2-TZVPD basis with density fitting, in SMD's continuum of water at 25 °C, with SMD18's radii for Br and I and at least 2 Å for each metal. Elements past Kr have def2's scalar-relativistic core potentials, and there is no other relativity, no spin–orbit coupling and no counterpoise correction. The second continuum is C-PCM, with 1.2 times the van der Waals radii (1.32 Å for H, and at least 2.4 Å for metals) and no surface tensions. The values in a vacuum are on the same structures. There most ions with two or more negative charges don't bind their last electrons, which only the basis holds in. CCSD(T) is a composite estimate of its basis limit in a vacuum, with ωB97M-V's solvation energy added: Hartree–Fock in quadruple zeta, MP2's correlation extrapolated from triple and quadruple zeta (both by PySCF), and Psi4's DLPNO-CCSD(T) less its local MP2 in triple zeta, with its normal cut-offs, but for a tight one on pairs and looser ones on triples. The bases are jun-cc-pV(n+d)Z for H, B to F and Al to Cl, cc-pwCVnZ for the d block, and aug-cc-pwCVnZ less its highest diffuse shell for the heavier p block, with core potentials from Cu on. The d block's outer cores and the heavier p block's d shells are correlated, and other cores are frozen. On 14 small reactions of ours, the local approximation was 0.014 eV (0.6% of their mean size) from canonical CCSD(T) on average, and at most 0.04 eV (3%), and bound every complex a little too weakly.", "charges_and_bond_orders": "Charges, Wiberg's bond orders (both in intrinsic atomic orbitals) and frontier levels are ωB97M-V's in SMD. Atoms are numbered by their lines in that point's own structure, and angles are in degrees.", "free_energies": "A free energy adds to each method's energy the zero-point and thermal terms of a rigid rotor and harmonic oscillator, with Grimme's free-rotor entropy for soft modes, at 1 mol/L. Each state is the lowest arrangement that was found for it, with no symmetry number or entropy of conformers, so values are for one bond. Changes of conformer and of hydrogen bonds, the moves of protons away from an intermediate's centre or within the reactants' and products' complexes, and a metal's uptake of water are all taken to be fast.", "barriers_and_rates": "The barrier is the largest rise in free energy along the path, from the separate reactants, their complex, or any intermediate that is reached before that rise's top. B3LYP-D4, with estimated thermal terms, judges which minima off the path are so reached. But where such a minimum seemed deep enough to raise the barrier, and its way in lay within about 30 kJ/mol of that top, ωB97M-V at 25 °C settles it for all methods. Every method's barrier is along the path that is lowest by ωB97M-V, which needn't be its own lowest. Rates are Eyring's, with no tunnelling or recrossing. The continuum is that of pure water at 25 °C at every temperature, which is a rough stand-in for a hot or concentrated bath, and its own entropy is counted in the energy. Bringing molecules together costs a gas's entropy here, so a barrier from the separate reactants probably grows too fast with temperature, by roughly 15 kJ/mol in 100 K, and these rates give no reliable activation energy."}, "known_errors": "These calculations missed their check against measurements, in every method. On 31 measured rates of molecules in water, ωB97M-V's barriers are 13 kJ/mol (17%) off on average, which is over a hundredfold in rate. It orders 49 of 53 clearly different pairs of molecules' rates rightly, but its differences are about as far off as the measured ones are large. Against 19 etch rates of Si, Ge and their compounds, each taken as one site's barrier, it's 27 kJ/mol (30%) off, and orders only 16 of 21 clear pairs rightly, so it doesn't predict selectivities. Its 22 activation energies are 30 kJ/mol (51%) too low on average. No molecule tested an oxidation, fluoride's attack on Si, or any bond of Si or Ge but Si–O, and nothing tested HfO₂, ZrO₂, a low-k film or any III–V compound but AlN. For bonds of Ge, ωB97M-V rightly makes SiGe slower than Si in TMAH, but with a barrier 40 kJ/mol (46%) too high. That of Ge in H₂O₂ is 57 (83%) too high, which wrongly makes it slower than Si there, though it really etches far faster. In our oxidations by peroxides, ωB97M-V is on average 14 kJ/mol (about 12% of the barrier) above CCSD(T) at 100 highest saddles whose O–O is over 1.7 Å, by up to 49, but on average level with it at 292 shorter ones. So a barrier with a long O–O is probably too high, and its choice between two mechanisms with unlike O–O lengths is unreliable. The products' complex is the lowest oxidised form that was found, which may lie further steps beyond the last saddle. In our own tests, three new searches in place of the one, with an earlier and less thorough way of following them up, moved 102 barriers by 4 kJ/mol (6%) on average, 13 of them by over 10, and by at most 26. Converging and vibrating the structures again in a triple-zeta basis on every atom moved 21 smaller cases' barriers by 1.2 kJ/mol (1.4%) on average, and by at most 4. The forces leave out the grid's response. Adding it, on a finer grid, moved 34 structures' free energies by 0.3 kJ/mol on average (0.4% of a typical barrier), and by at most 3.", "separate_reactants": {"about": "The zero of every level is the cluster alone at 1 mol/L, and the etchant together with its waters at 1 mol/L, each in the continuum. That leaves out the coming together of Cl⁻, H₃O⁺ and H₂O₂ from a dilute bath, whose free energy is +42 kJ/mol by ωB97M-V at 1 mol/L, from three waters round each.", "cluster": {"centre": "Ge2", "centre's_charge": 0.15, "centre's_neighbours": [{"atoms": "Ge2–H7", "group": "H, which leaves", "length_ang": 1.546, "bond_order": 0.97, "charge": -0.08}, {"atoms": "Ge2–Ge1", "group": "GeH₃", "length_ang": 2.437, "bond_order": 0.99, "charge": 0.28, "angle_from_the_leaving_atom": 110}, {"atoms": "Ge2–Ge3", "group": "GeH₃", "length_ang": 2.437, "bond_order": 0.99, "charge": 0.28, "angle_from_the_leaving_atom": 110}, {"atoms": "Ge2–H8", "group": "H", "length_ang": 1.546, "bond_order": 0.97, "charge": -0.08, "angle_from_the_leaving_atom": 107}], "highest_filled_eV": -9.348, "lowest_empty_eV": 1.337}, "etchant_with_its_waters": {"molecules": "H₂O₂ + Cl⁻ + H₃O⁺ + 2 H₂O", "highest_filled_eV": -9.955}}, "mechanism": "oxidation in one step", "lowest_path_found": [{"point": "the reactants' complex", "molecules": "Ge₃H₈ + H₂O₂ + Cl⁻ + H₃O⁺ + 2 H₂O", "free_energy_at_25_C_kJ_per_mol": {"ωB97M-V": 27.3, "PBE0-D3(BJ)": 25.5, "r²SCAN-D4": 27.5, "LC-ωPBE-D3(BJ)": 26.2, "ωB97M-V in C-PCM": 46.2}, "energy_without_thermal_terms_by_ωB97M-V_kJ_per_mol": -25.0, "centre": "Ge2", "centre's_charge": 0.14, "centre's_neighbours": [{"atoms": "Ge2–H4", "group": "H, which leaves", "length_ang": 1.546, "bond_order": 0.97, "charge": -0.07}, {"atoms": "Ge2–Ge1", "group": "GeH₃", "length_ang": 2.438, "bond_order": 0.99, "charge": 0.27, "angle_from_the_leaving_atom": 109}, {"atoms": "Ge2–Ge3", "group": "GeH₃", "length_ang": 2.435, "bond_order": 1.0, "charge": 0.28, "angle_from_the_leaving_atom": 109}, {"atoms": "Ge2–H14", "group": "H", "length_ang": 1.544, "bond_order": 0.96, "charge": -0.08, "angle_from_the_leaving_atom": 107}]}, {"point": "saddle 1", "what": "Between the two ends of its descents, Ge2–O6 forms, H4–O6 forms, Ge2–H4 breaks and O5–O6 breaks.", "unstable_mode_per_cm": "796i", "that_mode_mostly_changes": ["H4–O6", "Ge2–H4", "O5–O6"], "free_energy_at_25_C_kJ_per_mol": {"ωB97M-V": 126.4, "PBE0-D3(BJ)": 104.0, "r²SCAN-D4": 74.1, "LC-ωPBE-D3(BJ)": 145.3, "ωB97M-V in C-PCM": 133.8}, "energy_without_thermal_terms_by_ωB97M-V_kJ_per_mol": 83.1, "centre": "Ge2", "centre's_charge": 0.2, "centre's_neighbours": [{"atoms": "Ge2–H4", "group": "H, which leaves", "length_ang": 1.62, "bond_order": 0.71, "charge": -0.01}, {"atoms": "Ge2–Ge1", "group": "GeH₃", "length_ang": 2.437, "bond_order": 0.99, "charge": 0.29, "angle_from_the_leaving_atom": 106}, {"atoms": "Ge2–Ge3", "group": "GeH₃", "length_ang": 2.437, "bond_order": 0.98, "charge": 0.29, "angle_from_the_leaving_atom": 106}, {"atoms": "Ge2–O6", "group": "OH(O)", "length_ang": 3.048, "bond_order": 0.1, "charge": -0.4, "hydrogen_bonds_accepted": 0, "angle_from_the_leaving_atom": 9}, {"atoms": "Ge2–H14", "group": "H", "length_ang": 1.546, "bond_order": 0.96, "charge": -0.06, "angle_from_the_leaving_atom": 103}], "other_changing_bonds": [{"atoms": "H4–O6", "length_ang": 1.467, "bond_order": 0.22}, {"atoms": "O5–O6", "length_ang": 1.691, "bond_order": 0.71}]}, {"point": "the products' complex", "molecules": "Ge₃H₉O⁺ + Cl⁻ + 4 H₂O", "free_energy_at_25_C_kJ_per_mol": {"ωB97M-V": -359.7, "PBE0-D3(BJ)": -356.5, "r²SCAN-D4": -354.1, "LC-ωPBE-D3(BJ)": -360.7, "ωB97M-V in C-PCM": -343.7}, "energy_without_thermal_terms_by_ωB97M-V_kJ_per_mol": -412.6, "centre": "Ge2", "centre's_charge": 0.54, "centre's_neighbours": [{"atoms": "Ge2–H4", "group": "H(O), which leaves", "length_ang": 2.54, "bond_order": 0, "charge": 0.39}, {"atoms": "Ge2–Ge1", "group": "GeH₃", "length_ang": 2.441, "bond_order": 0.97, "charge": 0.29}, {"atoms": "Ge2–Ge3", "group": "GeH₃", "length_ang": 2.44, "bond_order": 0.98, "charge": 0.3}, {"atoms": "Ge2–O6", "group": "OH₂", "length_ang": 1.921, "bond_order": 0.6, "charge": -0.69, "hydrogen_bonds_accepted": 0}, {"atoms": "Ge2–H14", "group": "H", "length_ang": 1.542, "bond_order": 0.95, "charge": -0.07}], "imaginary_modes_counted_as_real_per_cm": ["3i"]}], "barrier": {"at_25_C_kJ_per_mol": {"ωB97M-V": 126.4, "PBE0-D3(BJ)": 104.0, "r²SCAN-D4": 74.1, "LC-ωPBE-D3(BJ)": 145.3, "ωB97M-V in C-PCM": 133.8}, "range_over_the_methods_kJ_per_mol": 71.2, "that_range_as_percent_of_ωB97M-V's_barrier": 56, "by_ωB97M-V_it_runs": "from the separate reactants to saddle 1", "its_parts_by_ωB97M-V_kJ_per_mol": {"energy_in_a_vacuum": 70.5, "the_continuum": 12.6, "zero_point_energy": -6.1, "thermal_enthalpy": 3.2, "minus_T_times_entropy": 46.1}, "the_same_rise_by_the_structures'_B3LYP-D4_kJ_per_mol": 96.0}, "rates": [{"celsius": 25, "barrier_by_ωB97M-V_kJ_per_mol": 126.4, "log10_of_the_rate_per_second_with_1_mol_per_L_of_etchant_with_its_parts_together": {"ωB97M-V": -9.3, "PBE0-D3(BJ)": -5.4, "r²SCAN-D4": -0.2, "LC-ωPBE-D3(BJ)": -12.7, "ωB97M-V in C-PCM": -10.7}}, {"celsius": 80, "barrier_by_ωB97M-V_kJ_per_mol": 135.6, "log10_of_the_rate_per_second_with_1_mol_per_L_of_etchant_with_its_parts_together": {"ωB97M-V": -7.2, "PBE0-D3(BJ)": -3.9, "r²SCAN-D4": 0.5, "LC-ωPBE-D3(BJ)": -10.0, "ωB97M-V in C-PCM": -8.3}}], "net_reaction": {"about": "That bond's reaction with the neutral reagent, between separate molecules in the continuum with no explicit water, each at 1 mol/L but for water, which is pure. The path's own products may differ from these, as by taking up water. Against eight measured equilibria, ωB97M-V's net reactions are 28 kJ/mol (109%) too favourable for the four in which HF replaces a borate's OH, and 6 (47%) off on average for the rest.", "smiles": "OO + [GeH3][GeH2][GeH3] >> O + [OH][GeH]([GeH3])[GeH3]", "free_energy_at_25_C_kJ_per_mol": {"ωB97M-V": -351.1, "PBE0-D3(BJ)": -346.7, "r²SCAN-D4": -348.1, "LC-ωPBE-D3(BJ)": -351.4, "CCSD(T)": -360.8, "ωB97M-V in C-PCM": -342.4}, "energy_without_thermal_terms_by_ωB97M-V_kJ_per_mol": -367.5}, "starts_in_the_search": 8675, "doubts": ["Some of these results are doubtful; see the notes after them."], "series": ["Ge–H, with H or GeH₃ on the centre, in which what changes is the number of GeH₃ groups on the centre", "MH–H with two M′H₃ groups, in which what changes is the elements M and M′", "GeH(GeH₃)₂–H with each etchant"], "structures_ang": {"the separate cluster": ["Ge 0.078 -1.775 1.013", "Ge -0.942 0.286 0.205", "Ge 0.616 1.564 -1.163", "H 1.325 -1.458 1.865", "H -0.905 -2.591 1.881", "H 0.518 -2.656 -0.175", "H -2.202 -0.053 -0.624", "H -1.400 1.145 1.406", "H -0.028 2.865 -1.689", "H 1.074 0.728 -2.376", "H 1.867 1.945 -0.344"], "the reactants' complex": ["Ge -1.150 -0.037 -2.540", "Ge -2.359 1.130 -0.773", "Ge -1.407 3.328 -0.331", "H -3.837 1.287 -1.199", "O 2.642 0.120 -0.441", "O 1.601 0.934 0.120", "Cl 1.970 -2.892 -0.406", "O 0.424 -0.412 2.064", "O 2.307 -2.054 2.611", "O -0.834 -2.208 0.773", "H 0.374 0.160 -2.385", "H -1.436 -1.553 -2.519", "H -1.556 0.520 -3.920", "H -2.347 0.295 0.525", "H -1.309 4.146 -1.636", "H -2.276 4.121 0.669", "H 0.009 3.197 0.262", "H 2.293 -0.814 -0.387", "H 1.005 1.108 -0.635", "H 3.175 -1.652 2.776", "H -0.191 -1.082 1.565", "H 0.825 0.165 1.342", "H 2.361 -2.428 1.697", "H 1.203 -1.003 2.393", "H -0.045 -2.526 0.268", "H -1.443 -1.850 0.107"], "saddle 1": ["Ge -3.157 1.363 0.071", "Ge -1.874 0.522 1.964", "Ge -2.068 -1.871 2.380", "H -0.318 0.801 1.607", "O 2.452 1.099 0.126", "O 0.945 0.899 0.868", "Cl 1.988 -1.251 -3.205", "O 3.326 -1.258 -0.374", "O 1.862 1.727 -2.280", "O -0.013 -0.855 -0.824", "H -2.829 2.845 -0.194", "H -2.813 0.540 -1.187", "H -4.665 1.223 0.359", "H -2.097 1.361 3.244", "H -3.436 -2.169 3.026", "H -1.961 -2.641 1.051", "H -0.951 -2.343 3.331", "H 2.207 1.420 -0.827", "H 0.579 0.224 0.188", "H 2.962 -1.378 -1.286", "H 2.907 -1.952 0.160", "H -0.867 -0.547 -1.166", "H 2.545 2.266 -2.708", "H 1.922 0.836 -2.708", "H 0.554 -0.994 -1.619", "H 2.798 0.133 0.004"], "the products' complex": ["Ge -2.790 0.615 -0.860", "Ge -1.856 0.046 1.322", "Ge -0.845 1.833 2.640", "H 0.554 -0.703 1.031", "O 1.867 -0.038 1.020", "O -0.393 -1.152 0.982", "Cl 1.354 -0.471 -3.050", "O 3.206 -1.623 -0.775", "O 1.150 1.798 -0.874", "O -0.472 -2.292 -1.323", "H -3.277 -0.651 -1.584", "H -3.978 1.565 -0.620", "H -1.727 1.329 -1.711", "H -2.769 -0.881 2.148", "H -1.987 2.623 3.307", "H 0.070 1.229 3.719", "H -0.038 2.766 1.724", "H 1.668 0.723 0.417", "H -0.436 -1.633 0.079", "H 4.130 -1.380 -0.939", "H 2.712 -1.286 -1.560", "H -0.046 -3.163 -1.306", "H 1.163 1.144 -1.613", "H 0.208 1.969 -0.717", "H 0.095 -1.739 -1.920", "H 2.437 -0.628 0.465"]}, "notes_on_the_results": {"doubts": ["The structures' own method gives a barrier 30 kJ/mol lower, so ωB97M-V's own saddle may lie elsewhere."]}, "run_times": ["search by a learned potential (OrbMol-v2) plus a model of solvation (26 atoms): 524 s on 32 vCPUs (Intel Xeon).", "convergence of saddles, with the descents to their ends, by B3LYP-D4 in C-PCM water, in PySCF (26 atoms): 1,263 s on 8 vCPUs (AMD EPYC).", "relaxation of the lowest candidates by B3LYP-D4 in C-PCM water, in PySCF, 2 runs (26 atoms): 431 to 859 s each on 8 vCPUs (AMD EPYC).", "vibrations by B3LYP-D4 in C-PCM water, in PySCF, 3 runs (26 atoms): 488 to 575 s each on 32 vCPUs (AMD EPYC, Intel Xeon).", "search by a learned potential (OrbMol-v2) plus a model of solvation, 3 runs (11 to 15 atoms): 18 to 351 s each on 16 vCPUs (AMD EPYC).", "relaxation of the lowest candidates by B3LYP-D4 in C-PCM water, in PySCF, 5 runs (3 to 15 atoms): 17 to 183 s each on 4 vCPUs (AMD EPYC).", "vibrations by B3LYP-D4 in C-PCM water, in PySCF, 4 runs (3 to 15 atoms): 7 to 344 s each on 4 vCPUs (AMD EPYC).", "search by a learned potential (OrbMol-v2) plus a model of solvation, 2 runs (3 to 4 atoms): 10 to 60 s each on 4 vCPUs (AMD EPYC).", "vibrations by B3LYP-D4 in C-PCM water, in PySCF (12 atoms): 214 s on 16 vCPUs (AMD EPYC).", "def2-TZVPD single points in PySCF, in four functionals in SMD water, and in ωB97M-V also in C-PCM and a vacuum, 8 runs (3 to 26 atoms): 18 to 1,374 s each on 4 vCPUs (AMD EPYC, Intel Xeon)."]}